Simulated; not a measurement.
{"formula": "Li2SrThF8", "space_group": "I-4", "property": "refractive index and optical absorption", "method": {"name": "r²SCAN by independent particles, moved to HSE06's gap, without excitons, local fields, phonons or spin–orbit coupling", "program": "dft", "known_error": "In our tests on 54 crystals with direct gaps over 1.2 eV, it missed the refractive index measured below the gap by 3% on average, while Abbe numbers were about a quarter too high, and absorption near the edge was often only half the measured."}, "notes": ["The onsets rest on HSE06's gap, which is too narrow in such halides, and leave out excitons, which lower a real edge and so take back part of that error. In our tests on five, that gap lay from 1.5 eV under the measured edge of absorption to 0.3 above it.", "Coordinates of k are in the reciprocal axes of the conventional cell.", "The remaining notes are on the crystal's structure and ground state.", "The gap of a halide in r²SCAN is typically 25 to 35% too narrow, by our tests.", "With spin–orbit coupling a gap in r²SCAN is usually too narrow, so it needn't be nearer the real one than the gap without."], "caution": "Some of these results are doubtful; see the notes after them.", "values": {"refractive_index_at_long_wavelengths": 1.47, "electronic_permittivity": 2.16, "refractive_index_at_589_nm": 1.48, "refractive_index_at_589_nm_by_polarisation": {"across c": 1.47, "along c": 1.49}, "birefringence_at_long_wavelengths": 0.016, "birefringence_at_589_nm": 0.016, "abbe_number": 100, "onset_of_direct_absorption_at_1_per_μm_eV": 9.75, "onset_above_band_gap_eV": 0.01, "onset_of_direct_absorption_at_10_per_μm_eV": 9.86, "direct_absorption_at_589_nm_per_μm": 0, "efficiency_of_an_ideal_solar_cell_0.5_μm_thick_by_direct_absorption_percent": 0.0}, "structure": {"cell": {"a": 5.301, "c": 11.547}, "sites": [["Li", "2a", 0, 0, 0], ["Li", "2c", 0, 0.5, 0.25], ["Sr", "2b", 0, 0, 0.5], ["Th", "2d", 0, 0.5, 0.75], ["F", "8g", 0.1416, 0.2707, 0.9132], ["F", "8g", 0.1596, 0.7767, 0.3227]], "relaxed_in": "r²SCAN", "starting_structure": "a calculated one from the Alexandria database"}, "ground_state": {"method": "r²SCAN", "program": "dft", "energy_above_hull_meV_per_atom": 16, "magnetic_order": "none"}, "notes_on_the_results": {"notes": ["Every transition is moved up by 1.87 eV, which makes the least direct gap 9.75 eV, as in HSE06. That is also its band gap.", "The transition across r²SCAN's least direct gap, at a point near k = (0.11, 0.39, 0.89), is weak: its Kane energy 2|p|²/m is 0.02 eV, as a mean over polarisations (0.01 across c and 0.03 along c). No transition at that point up to 3.0 eV higher has a mean Kane energy of 1 eV.", "The polarisations' onsets lie close together: their spread, from where one reaches 1 per μm to where all do, is 0.01 eV.", "Up to 17 eV, the mean ε₂, smoothed by 0.1 eV, has peaks of 1.5 at 10.2 eV, 2.1 at 12.6 eV and 3.1 at 14.2 eV.", "Spin–orbit coupling, which is left out, narrows the least direct gap by 0.17 eV, and may move the onsets by as much."]}, "run_times": {"this_property": ["HSE06 single point with band energies (12 atoms, 32 k-points, bands at 7 k-points): 13 s on 16 vCPUs (AMD EPYC).", "r²SCAN single point with independent-particle optics (12 atoms, 128 k-points, 102 bands, k·p interpolation between the k-points): 69 s on 4 vCPUs (Intel Xeon).", "r²SCAN single point with independent-particle optics (12 atoms, 128 k-points, 1 k-point for the optics, 46 empty bands): 12 s on 4 vCPUs (AMD EPYC).", "Together these used 8.9 vCPU-minutes."]}}